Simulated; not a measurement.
{"property": "core-level binding energies and their shifts (XPS)", "surface": "α-cristobalite SiO₂(101) with 4.9 single silanols per nm²", "species": "What this step leaves on the surface.", "step": "Co-reactant's ligand exchange, on α-cristobalite SiO₂(101) with 4.9 single silanols per nm²: first HfCl₄ binds at O–H and loses Cl as HCl; and in this step H₂S replaces the grafted group's Cl with SH, releasing HCl", "equation": "O–HfCl₃* + H₂S → O–HfCl₂(SH)* + HCl", "notation": "A star marks what is bound to the surface. The atoms before a grafted atom count the surface's hydrogens that its ligands have taken, and it may be bonded to more.", "molecules": ["HfCl₄, hafnium tetrachloride", "H₂S, hydrogen sulfide", "HCl, hydrogen chloride"], "structure_from": "r²SCAN+rVV10 in our DFT code relaxed it, after a search with a learned potential. In that functional the step's energy is +0.61 eV, where a negative one is downhill. That doesn't show that the step occurs, and the product may have lower forms.", "series": ["Core levels after a step on α-cristobalite SiO₂(101) with 4.9 single silanols per nm²: first MCl₄ binds at O–H and loses Cl as HCl; and in this step H₂S replaces the grafted group's Cl with SH, releasing HCl, changing the central atom M", "Core levels after a step on α-cristobalite SiO₂(101) with 4.9 single silanols per nm²: first HfL₄ binds at O–H and loses L as HL; and in this step H₂S replaces the grafted group's L with SH, releasing HL, changing the ligand L", "Core levels after a step on α-cristobalite SiO₂(101) with 4.9 single silanols per nm²: first HfCl₄ binds at O–H and loses Cl as HCl; and in this step HY replaces the grafted group's Cl with Y, releasing HCl, changing the molecule HY"], "slab": "The slab was cut from the bulk crystal, with two sheets of tetrahedra. Its lowest layers are held at the bulk's places, and their cut bonds are capped with H. Its top was annealed with the learned potential PET-MAD-S 1.6, and r²SCAN+rVV10 then chose among several forms. Here its cell has 64 O, 32 Si, 16 H, Hf, 2 Cl and S in all, on 1.63 nm², which makes 0.61 of the added species per nm².", "definition": "A binding energy is the energy that takes one electron out of that atom's core shell, with the other electrons relaxed and the nuclei held, as in the main line of an X-ray photoelectron spectrum (XPS). It counts from the clean face's vacuum level, with the substrate's own lines held where they are on the clean face, as spectra are aligned in practice. A measured spectrum counts from the sample's Fermi level, and so lies several eV lower, so it's the distances between the lines here, the substrate's included, that compare with one. A shift is this line less the other, so that a positive one is a higher binding energy. Its initial-state part is the change in the depth of the shell's Kohn–Sham level without a hole, and its final-state part is the rest, which is negative where the hole is better screened. Satellites, multiplets and vibrations are left out.", "method": "Plane-wave PAW DFT in VASP 6.6.1, in r²SCAN, HSE06 and PBEsol, all on that one structure, with a cutoff of 450 eV, real-space projectors, Gaussian smearing of 0.05 eV, the Γ point, and the Coulomb kernel cut off across the vacuum. The PAW files are O, Si_GW, H, Hf_sv_GW, Cl_GW and S_GW. Each energy is the difference of two self-consistent total energies, with and without the hole (ΔSCF). The hole is spherical and has no spin, and the rest of the core is frozen. The runs have no spin. The electron leaves the slab. Our own classical correction turns the thin slab, with a hole in every cell, into a thick solid with one hole. It treats the hole as a charge in a layered dielectric (after Komsa and Pasquarello, Phys. Rev. Lett. 110, 095505, 2013), whose permittivity is the slab's own answer to a field in r²SCAN. With a hole the bands' fillings are held, with few or no empty bands, so VASP's warnings of too few bands and of their order are expected. The energy is minimised until a step gains under 3 meV, or for at most 16 steps (twice, if those still gain over 30), in PBEsol from the ground state's orbitals, and then in each other functional from the last one's. That aims at the state which grows out of the ground state, though where the hole pulls an empty level down, electrons can drift into it. Charges are Bader's, from critic2, and count the hole's own. They're only a rough guide to a shift, since a hole makes its atom's basin swell, and the border between two atoms of one element moves easily. So a species' gain of Bader electrons overstates what the hole draws from the slab, most of all where its atom is bonded to the surface. A bond here is a distance within about 0.4 Å of the sum of two covalent radii.", "scale": "The calculation gives only differences, so each functional is made to match one measured line of each element, which no shift depends on: Hf 4f7/2 at 14.2 eV from the Fermi level in hafnium (as given by the X-Ray Data Booklet), with HSE06 made to match r²SCAN on HfCl4 gas instead; Cl 2p3/2 at 207.39 eV in HCl gas (as given by Beach, 1985); S 2p3/2 at 170.2 eV in H2S gas (as given by Jolly, 1980); O 1s at 539.9 eV in H2O gas (as given by Ozaki et al., 2016); Si 2p3/2 at 107.1 eV in SiH4 gas (our estimate from the 107.3 eV that Ozaki et al., 2016 give for Si 2p, which we take for the doublet's centre). ", "known_errors": "Our lab check was on OH, water and small molecules on oxides, half of them on TiO₂. r²SCAN missed 14 measured shifts between two lines of one element in one sample by 0.30 eV on average, or 11% of their mean size (HSE06 by 0.31 eV and PBEsol by 0.29 eV), and by 1.1 at most, and had the right sign in 14 of the 14 of 0.2 eV or more. It missed 4 distances between lines of unlike elements by 0.34 eV on average, or 0.16% (HSE06 by 0.26 eV and PBEsol by 0.53 eV), and by 0.5 at most. That met our own marks. It had no case like this one, with such a species on this sort of substrate, so these values' errors may be larger. A transition metal's own line in a compound is less sure: r²SCAN missed 6 measured shifts of Ti, Cr, Fe and Co between gases by 0.45 eV on average, or 18% (HSE06 by 0.30 eV). The scale of Hf is set in a metallic crystal, and carries over to other materials less well. On such scales r²SCAN's binding energies of gases were off from measurements by -0.1 to +0.1 eV for Sn, -1.2 to -0.3 eV for Ti, -1.1 to -0.3 eV for Cr, +0.3 to +0.4 eV for Fe and +0.2 to +0.9 eV for Co (at most 0.3%), and no other element was tested. A distance between such a line and another element's has that error too, and shifts between like compounds should be surer. On the molecules by which we chose the PAW files, r²SCAN's shifts differed on average from those of all-electron PySCF, whose whole core relaxes, by 0.04 eV for Hf (2%; 3 molecules; 0.25 eV in the final-state part alone), 0.09 eV for Cl (3%; 7 molecules; 0.03 eV in the final-state part alone), 0.29 eV for S (6%; 6 molecules; 0.05 eV in the final-state part alone), 0.03 eV for O (2%; 8 molecules; 0.05 eV in the final-state part alone) and 0.18 eV for Si (7%; 6 molecules; 0.11 eV in the final-state part alone). In tests on a few insulators and semiconductors, a line moved by 0.03 eV on average and 0.16 at most with the holes twice as far apart, at the same coverage (21 holes, in PBEsol); by 0.03 eV on average and 0.10 at most with a thicker slab (9 holes, in PBEsol); by 0.01 eV on average and 0.08 at most with a finer k-mesh (15 holes, in PBEsol); by 0.03 eV on average and 0.13 at most with a cutoff of 600 eV and exact projectors (9 holes, in r²SCAN). Between our thin slabs of one compound, the distance of the substrate's own lines from each other varies by up to about 0.4 eV (0.7 in SrTiO₃). No shift of a surface species from a free molecule was checked against measurements, and such a one also has the error of the face's vacuum level. The lines are for this coverage, and include the field of the species in the other cells. In three PBEsol tests outside metals, a quarter of the coverage moved a line by 0.14 to 0.37 eV, or 14 to 27% of the species' change to the vacuum level. A line also depends on its structure: bonds 0.02 Å shorter moved one molecule's Hf 4f by 0.22 eV.", "substrate": {"about": "Its own lines are of a hole on one atom near the clean slab's middle, which is only 4 Å under its outermost atoms, moved by their initial-state shifts to the mean of that element's atoms there.", "binding_energy_eV": {"Si 2p3/2": {"r²SCAN": 108.64, "HSE06": 108.69, "PBEsol": 108.4}, "O 1s": {"r²SCAN": 537.97, "HSE06": 537.95, "PBEsol": 537.94}}, "electronic_permittivity_in_the_slab's_middle_in_r²SCAN": 2.2, "change_of_the_vacuum_level_from_the_clean_face's_in_r²SCAN_eV": 0.48}, "lines": [{"line": "Hf 4f7/2", "atom": "Hf1", "which_is": "Hf in Cl2HHfS, bonded to 2 Cl and S, and to 2 O of the surface", "atoms_like_it_with_itself": 1, "bond_lengths_ang": {"Cl": [2.32, 2.37], "S": [2.48], "surface O": [1.92, 2.35]}, "height_over_the_clean_face's_outermost_heavy_atom_ang": 1.3, "binding_energy_eV": {"r²SCAN": 22.98, "HSE06": 22.99, "PBEsol": 22.59}, "shifts": [{"from": "free HfCl4's Hf bonded to 4 Cl", "eV": {"r²SCAN": -1.29, "HSE06": -1.28, "PBEsol": -1.3}, "initial-state_part_in_r²SCAN_eV": -0.61, "final-state_part_in_r²SCAN_eV": -0.68}], "in_r²SCAN": {"bader_charge_without_and_with_the_hole_e": [2.42, 2.44], "species'_gain_of_bader_electrons_with_the_hole": 0.29, "correction_for_the_hole's_images_already_included_eV": 2.21}}, {"line": "Cl 2p3/2", "atom": "Cl2", "which_is": "Cl in Cl2HHfS, bonded to Hf", "atoms_like_it_with_itself": 2, "bond_lengths_ang": {"Hf": [2.32]}, "height_over_the_clean_face's_outermost_heavy_atom_ang": 2.8, "binding_energy_eV": {"r²SCAN": 204.62, "HSE06": 204.65, "PBEsol": 204.67}, "shifts": [{"from": "free HfCl4's Cl bonded to Hf", "eV": {"r²SCAN": -1.51, "HSE06": -1.5, "PBEsol": -1.47}, "initial-state_part_in_r²SCAN_eV": -0.86, "final-state_part_in_r²SCAN_eV": -0.65}], "in_r²SCAN": {"bader_charge_without_and_with_the_hole_e": [-0.59, 0.12], "species'_gain_of_bader_electrons_with_the_hole": 0.15, "range_of_the_like_atoms'_initial-state_shifts_from_this_one_eV": [0.0, 0.28], "correction_for_the_hole's_images_already_included_eV": 2.29}}, {"line": "S 2p3/2", "atom": "S3", "which_is": "S in Cl2HHfS, bonded to H and Hf", "atoms_like_it_with_itself": 1, "bond_lengths_ang": {"H": [1.34], "Hf": [2.48]}, "hydrogen_bonds": ["accepted from O, 2.23 Å from the H"], "height_over_the_clean_face's_outermost_heavy_atom_ang": 1.8, "binding_energy_eV": {"r²SCAN": 167.97, "HSE06": 168.0, "PBEsol": 167.99}, "shifts": [{"from": "free H2S's S bonded to 2 H", "eV": {"r²SCAN": -2.23, "HSE06": -2.2, "PBEsol": -2.21}, "initial-state_part_in_r²SCAN_eV": -0.35, "final-state_part_in_r²SCAN_eV": -1.88}], "in_r²SCAN": {"bader_charge_without_and_with_the_hole_e": [-0.49, -0.27], "species'_gain_of_bader_electrons_with_the_hole": 0.16, "correction_for_the_hole's_images_already_included_eV": 2.21}}, {"line": "O 1s", "atom": "O4", "which_is": "surface O bonded to H and Si, and to Hf of the species", "atoms_like_it_with_itself": 1, "bond_lengths_ang": {"H": [0.98], "Si": [1.68], "species Hf": [2.35]}, "hydrogen_bonds": ["donated to O, 2.27 Å from the H"], "height_over_the_clean_face's_outermost_heavy_atom_ang": 0.0, "binding_energy_eV": {"r²SCAN": 539.45, "HSE06": 539.46, "PBEsol": 539.34}, "shifts": [{"from": "the substrate's own line", "eV": {"r²SCAN": 1.48, "HSE06": 1.51, "PBEsol": 1.39}, "initial-state_part_in_r²SCAN_eV": 1.38, "final-state_part_in_r²SCAN_eV": 0.1}], "in_r²SCAN": {"bader_charge_without_and_with_the_hole_e": [-1.49, -0.92], "correction_for_the_hole's_images_already_included_eV": 2.08}}, {"line": "O 1s", "atom": "O5", "which_is": "surface O bonded to Si, and to Hf of the species", "atoms_like_it_with_itself": 1, "bond_lengths_ang": {"Si": [1.62], "species Hf": [1.92]}, "height_over_the_clean_face's_outermost_heavy_atom_ang": -0.3, "binding_energy_eV": {"r²SCAN": 537.17, "HSE06": 537.15, "PBEsol": 537.19}, "shifts": [{"from": "the substrate's own line", "eV": {"r²SCAN": -0.8, "HSE06": -0.8, "PBEsol": -0.75}, "initial-state_part_in_r²SCAN_eV": -0.12, "final-state_part_in_r²SCAN_eV": -0.68}], "in_r²SCAN": {"bader_charge_without_and_with_the_hole_e": [-1.43, -0.82], "correction_for_the_hole's_images_already_included_eV": 2.08}}], "agreement_of_the_functionals": {"shifts_whose_sign_they_agree_on": 5, "shifts_whose_sign_they_disagree_on": 0, "their_mean_span": "0.05 eV, or 4% of the shifts' mean size"}, "clean_face's_top_atoms'_binding_energies_in_r²SCAN_eV": ["O bonded to H and Si, 0.3 Å deep: 538.52", "O bonded to 2 Si, 1.3 Å deep: 538.13", "O bonded to 2 Si, 1.9 Å deep: 538.04", "O bonded to 2 Si, 2.9 Å deep: 537.98"], "structure": {"about": "In Å, with z along the outward normal. The atoms with lines are numbered, and the rest of the species and the slab's nearest atoms follow.", "cell_ang": [[12.857, 0.0, 0.0], [-2.052, 12.692, 0.0], [0.0, 0.0, 21.0]], "atoms": ["Hf1 0.00 0.00 0.00", "Cl2 -1.71 0.28 1.55", "S3 0.73 2.31 0.50", "O4 1.96 -0.05 -1.29", "O5 -1.06 -0.31 -1.58", "Cl 1.00 -1.94 0.92", "H 1.69 2.49 -0.42", "H 2.36 -0.94 -1.21", "Si -1.45 -0.90 -3.03", "Si 2.33 0.73 -2.72", "H -1.06 3.06 -0.60", "H 1.91 -3.44 -0.89", "O 1.00 1.59 -3.03", "O -0.65 -2.29 -3.22", "O -0.97 0.19 -4.14", "O 2.56 -0.42 -3.82", "O -3.01 -1.24 -3.24", "O 3.59 1.71 -2.57", "O 2.32 -3.16 -1.71", "O -1.80 3.34 -1.18", "Si -0.20 1.61 -4.13", "O 4.72 -1.61 -2.99"]}, "run_times": ["the ground state of a slab in VASP, in PBEsol and then r²SCAN and then HSE06, with its answer to a field (116 atoms): 2,014 s on 16 vCPUs (AMD EPYC).", "a core hole of a slab in VASP, in PBEsol and then r²SCAN and then HSE06, 5 runs (116 atoms): 763 to 1,049 s each on 16 vCPUs (AMD EPYC)."]}